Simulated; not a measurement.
{"formula": "Mg3Rh3Sb", "space_group": "R-3m", "property": "orbital make-up of the electronic states", "method": {"name": "r²SCAN, with Löwdin's projections of the states", "program": "our DFT code", "known_error": "In our tests on 61 crystals, our DFT code and VASP agreed within 0.05 eV on a centre and 1 point on a share nine times in ten, but another choice of orbitals often changes a share by 10 to 60% of itself, and typically moves a centre by 0.1 eV, or by 0.3 for an early metal's d and 0.7 for a metal's p."}, "notes": ["Our DFT code projects the states on free atoms' orbitals, made orthogonal by Löwdin's method, and our own script averages over energy, so counts and shares are approximate.", "A shell's centre is the mean energy of the middle 80% of its filled states, over all its element's atoms, and its marks are the means around their 10% and 90% points. Its count includes its share of the bonds, so a formally empty shell has one too.", "Energies are from the Fermi level, and states are counted down to −12 eV, or −17 for Sb 5s and Sb 5p. A shell may have gaps between its marks, so its centre is a mean and needn't be a level. Weight in a distant band can pull a mark far out, and the centre too.", "Densities of states are of both spins, and are converged to about 5%, except beside narrow peaks and in dips. Those at the Fermi level are averaged over about 0.1 eV, so beside a steep edge they take in its tail.", "The rest of the states lies in shells that aren't named, such as most elements' outer s, or in no orbital, as between the atoms. Most metals' empty p shells aren't projected on, so their neighbours' counts and shares take in part of that weight.", "These states are calculated without spin–orbit coupling, which would split Sb 5p."], "values": {"filled_shells": {"Rh 4d": {"electrons_per_atom": 8.8, "centre_eV": -2.72, "lower_mark_eV": -4.5, "upper_mark_eV": -1.6}, "Sb 5s": {"electrons_per_atom": 1.6, "centre_eV": -10.9, "lower_mark_eV": -11.5, "upper_mark_eV": -6.7}, "Sb 5p": {"electrons_per_atom": 3.7, "centre_eV": -4.61, "lower_mark_eV": -6.5, "upper_mark_eV": -1.4}}, "states_at_the_fermi_level_per_eV_per_atom": 0.46, "mean_states_per_eV_per_atom_in_ranges_from_the_fermi_level": {"−1.5 to 0 eV": 0.3, "−0.3 to 0 eV": 0.25, "0 to 0.3 eV": 0.61, "0 to 1.5 eV": 0.43}, "shares_at_the_fermi_level_percent": {"Rh 4d": 53, "Sb 5p": 10, "Sb 5s": 2, "the rest": 34}, "states_at_the_fermi_level_per_eV_per_atom_of_its_element": {"Rh 4d": 0.57, "Sb 5s": 0.079, "Sb 5p": 0.33}}, "structure": {"cell": {"a": 8.739, "c": 5.412}, "sites": [["Mg", "9d", 0.5, 0, 0.5], ["Rh", "9e", 0.5, 0, 0], ["Sb", "3b", 0, 0, 0.5]], "relaxed_in": "r²SCAN", "starting_structure": "a calculated one from the Alexandria database"}, "ground_state": {"method": "r²SCAN", "program": "our DFT code", "energy_above_hull_meV_per_atom": 41, "magnetic_order": "none"}, "notes_on_the_results": {"notes": ["Within 1.5 eV of the Fermi level the density of states, per eV and atom and averaged over about 0.1 eV, is highest (0.80) at the lower end of that range. Within 1.5 eV of the Fermi level it is lowest (0.14) at −0.40 eV."]}, "run_times": {"this_property": ["Our DFT code, r²SCAN single point with density of states (7 atoms, 8×8×8 k-mesh, 15×15×15 k-mesh for the density of states): 17 s on 16 vCPUs (AMD EPYC)."]}}